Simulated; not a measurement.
{"formula": "Y2ZrGaN", "space_group": "P4/mmm", "property": "electric field gradients and quadrupole couplings", "method": {"name": "r²SCAN", "program": "dft", "known_error": "In our tests on 74 crystals, none a known magnet or with a U, 83 quadrupole couplings lay typically 10% from the measured ones, but small ones can be far off, and in four salts with nearly degenerate d orbitals Fe's Mössbauer splittings were mostly 1.6 to 3 times too large."}, "notes": ["The gradients are for atoms at rest. Vzz is the tensor's principal value of largest size. A coupling is the size of eQVzz/h, for the isotope's tabulated quadrupole moment Q (Stone, IAEA, INDC(NDS)-0833, 2021).", "The gradients are those of the magnetic state, whose order, uneven filling of the orbitals or slight distortion can give a site a gradient or an asymmetry that the structure's symmetry forbids. Where it makes a site's atoms differ, the largest is given. An NQR line leaves out the hyperfine field of that order, which would split it."], "caution": "Some of these results are doubtful; see the notes after them.", "values": {"sites": {"Y": {"Vzz_1e21_V_per_m2": -13.7, "asymmetry": 0.3}, "Zr": {"Vzz_1e21_V_per_m2": -24.5, "asymmetry": 0.0, "isotope": "91Zr", "quadrupole_coupling_size_MHz": 104, "highest_NQR_line_MHz": 31.3}, "Ga": {"Vzz_1e21_V_per_m2": -2.75, "asymmetry": 0.0, "Vzz_axis": "along c", "isotope": "69Ga", "quadrupole_coupling_size_MHz": 11.4, "highest_NQR_line_MHz": 5.68}, "N": {"Vzz_1e21_V_per_m2": -1.54, "asymmetry": 0.0, "isotope": "14N", "quadrupole_coupling_size_MHz": 0.761, "highest_NQR_line_MHz": 0.57}}}, "structure": {"cell": {"a": 4.753, "c": 4.421}, "sites": [["Y", "2e", 0, 0.5, 0.5], ["Zr", "1a", 0, 0, 0], ["Ga", "1c", 0.5, 0.5, 0], ["N", "1b", 0, 0, 0.5]], "relaxed_in": "r²SCAN", "starting_structure": "a calculated one from the Alexandria database"}, "ground_state": {"method": "r²SCAN", "program": "dft", "energy_above_hull_meV_per_atom": 109, "magnetic_order": "antiferromagnetic"}, "notes_on_the_results": {"notes": ["By Löwdin's projections, Ga's p orbital along the axis of Vzz holds 0.92 electrons, and the two across it 0.87 each on average. These counts move charge from anions to cations, so they compare only between sites with like neighbours, and to about 0.03 electron. In our tests an imbalance of under 0.2 electron followed the gradient poorly.", "At Y, Zr and N, a coarser mesh of k-points may change the gradient by up to a quarter, or by 0.04 × 10²¹ V/m² where it is small.", "The remaining notes are on the crystal's structure and ground state.", "Only some starts reach its moments, and DFT often gives such a metal moments that the real one lacks, so this one's may not be real."]}, "run_times": {"this_property": ["r²SCAN single point with electric field gradients, 2 runs (10 atoms, spin-polarised): 14 s (980 k-points) and 36 s (1,944 k-points) on 16 vCPUs.", "r²SCAN single point (10 atoms, 432 k-points, spin-polarised): 37 s on 4 vCPUs (AMD EPYC).", "Together these used 16 vCPU-minutes."]}}